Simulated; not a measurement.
{"formula": "Li2NiRh2O6", "space_group": "C2/m", "property": "Bader charges", "method": {"name": "r²SCAN+U (U = 2.4 eV on Ni), with Bader's analysis of the density", "program": "our DFT code", "known_error": "In our tests on over 100 crystals, our DFT code's and VASP's mean charges of an element differed by 0.01 e in the median, and by about 0.3 e at most, in perchlorates, where our DFT code's match a calculation with all the electrons."}, "notes": ["A Bader charge is not an oxidation state: in a salt it's usually smaller, and in an alloy it also counts how the atoms share the space.", "Our own script averages the atoms' charges, and gives any maximum of the density on a bond between two like atoms of a non-metal or metalloid to those atoms.", "Electrons between the atoms, as in an electride, count as an atom's unless the density has a maximum there.", "The remaining notes are on the crystal's structure and ground state.", "r²SCAN+U can choose the wrong magnetic order, or give one to a crystal that really has none."], "caution": "The crystal's structure or ground state is in some doubt; see the notes after the results.", "structure": {"cell": {"a": 5.179, "b": 8.845, "c": 5.07, "beta": 109.11}, "sites": [["Li", "4g", 0, 0.1666, 0], ["Ni", "2c", 0, 0, 0.5], ["Rh", "4h", 0, 0.339, 0.5], ["O", "4i", 0.2401, 0, 0.2763], ["O", "8j", 0.2321, 0.176, 0.7189]], "relaxed_in": "r²SCAN+U (U = 2.4 eV on Ni)", "starting_structure": "a calculated one from the Alexandria database"}, "values": {"mean_charges_e": {"Li": 0.91, "Ni": 1.36, "Rh": 1.52, "O": -1.04}, "mean_basin_volumes_Å3": {"Li": 3.0, "Ni": 8.0, "Rh": 11.1, "O": 12.2}}, "ground_state": {"method": "r²SCAN+U", "program": "our DFT code", "energy_above_hull_meV_per_atom": 60, "magnetic_order": "ferrimagnetic", "kind_of_order_is_decided_in_this_method": false}, "notes_on_the_results": {"notes": ["The remaining notes are on the crystal's structure and ground state.", "Against the structure on which the magnetic orders were first compared, the lowest one's relaxation shifts atoms by up to 0.09 Å.", "The crystal comes out as a metal with its U, which suits insulators: a U favours moments, and an order of charges or orbitals that would open a gap can be missed.", "The ground state leaves out spin–orbit coupling, which is strong on Rh, and can change or remove the moments, and with them the order and any gap."]}, "run_times": {"this_property": ["Our DFT code, r²SCAN+U single point with Bader charges (11 atoms, 864 k-points, spin-polarised): 72 s on 16 vCPUs (Intel Xeon)."]}}